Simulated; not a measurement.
{"material": "amorphous Hf₅₇Zr₁₉Sc₁₆Ti₈ oxide", "family": "amorphous high-κ oxides", "design": {"base": "Hf", "second": "Zr", "second_percent": 19, "third": "Ti", "third_percent": 8, "fourth": "Sc", "fourth_percent": 16, "nitrogen": 0}, "nominal_atomic_percent": {"Hf": 19.52, "O": 65.75, "Sc": 5.48, "Ti": 2.74, "Zr": 6.51}, "method": "One cell of this glass, which learned potentials quenched from the melt and DFT then relaxed. One cell's values scatter about the glass's. Springs kept the hot anions from pairing. So fast a quench leaves more disorder than a real glass has, and the composition may really crystallise or unmix. VASP then calculated the cells in r²SCAN+rVV10 at one k-point, without spin. A cell counts as relaxed if no force is over 0.15 eV/Å. A learned potential proposes how the ions follow a strain or a field, and directions in which it slides are pinned. That can leave one cell's modulus a fifth too high. The moduli are Voigt's averages, an upper bound. Neighbours are counted within 1.32 times the cation's usual distance to its three nearest anions, and their means are over the cations. The mean bond length averages each kind of bond's median. The formation energy is from the elements' crystals and molecules, whose runs had their own cutoff and k-meshes, with no correction. The electrons' responses are plain r²SCAN's. The spectrum is of independent electrons on a finer mesh, with the empty bands raised by HSE06's shift. Tauc's line is fitted where α is 30,000 to 200,000 per cm, and no gap is given where it ends well below the cells' lowest transitions. The index is at 633 nm, from ε∞ in a finite field, with that spectrum's dispersion.", "check_against_measurements": {"summary": "Against measurements on dense films and bulk glasses of oxides and oxynitrides, this method's mean error, and its root-mean-square error in a change, were: density 1% low and 5% (45 cases); Young's modulus 18% low and 21% (29 cases); index 1% high and 3% (34 cases); dielectric constant κ 3% low and 37% (76 cases); Tauc gap 13% low and 23% (31 cases, and 1 with no value). Over amorphous materials of all sorts, they were 1% high and 2% for 50 bond lengths, and 1% high and 13% for 53 coordination numbers. No formation energy or thermal conductivity was compared.", "properties": {"density": {"bar": "met", "least_change_taken_as_resolved": "12%"}, "Young's modulus": {"bar": "missed, with an error in a change of 21% (23% among films), against a bar of 11% and 64% for predicting no change", "least_change_taken_as_resolved": "26%"}, "refractive index": {"bar": "missed, with an error in a change of 4.1% among films, against a bar of 3.5% and 19% for predicting no change", "least_change_taken_as_resolved": "7%"}, "dielectric constant κ": {"bar": "missed, with an error in a change of 37% (45% among films), against a bar of 15% and 90% for predicting no change", "least_change_taken_as_resolved": "57%"}, "Tauc gap": {"bar": "missed, with an error in a change of 23%, against a bar of 9% and 39% for predicting no change", "least_change_taken_as_resolved": "26%"}, "mean bond length": {"bar": "missed, with an error in a change of 2.7% among films, against a bar of 2% and 22% for predicting no change", "least_change_taken_as_resolved": "4%"}, "mean coordination number": {"bar": "missed, with an error in a change of 13% (15% among films), against a bar of 10% and 69% for predicting no change", "least_change_taken_as_resolved": "17%"}}}, "atoms_in_the_cell": {"Hf": 20, "O": 67, "Sc": 6, "Ti": 2, "Zr": 7}, "density_g_per_cm3": 7.563, "youngs_modulus_gpa": 132.569, "mean_coordination": 6.343, "mean_bond_length_angstrom": 2.101, "formation_energy_ev_per_atom": -3.685, "static_dielectric_constant": 22.286, "refractive_index": 2.143, "tauc_gap_ev": 4.707, "bulk_modulus_gpa": 121.758, "shear_modulus_gpa": 50.271, "electronic_dielectric_constant": 4.444, "hse06_gap_between_levels_at_gamma_ev": 4.757, "failures": [], "structure_from_the_learned_potential": {"cubic_cell_side_angstrom": 10.759, "positions_angstrom": {"Hf": [[4.915, 1.342, 10.639], [1.675, 0.923, 6.88], [5.776, 3.978, 2.084], [7.567, 9.775, 9.649], [3.993, 6.806, 6.25], [3.189, 5.211, 3.21], [6.85, 2.123, 7.488], [6.64, 5.154, 6.032], [8.794, 7.624, 4.197], [4.262, 2.523, 5.409], [9.932, 0.723, 8.614], [3.445, 8.082, 0.608], [2.001, 0.652, 10.538], [0.486, 8.714, 9.75], [0.498, 6.52, 1.891], [10.625, 9.739, 1.931], [7.449, 2.12, 4.174], [9.42, 4.038, 7.025], [3.506, 9.191, 8.314], [6.832, 10.027, 5.994]], "O": [[7.24, 5.767, 10.582], [5.619, 3.178, 3.948], [10.541, 0.201, 6.754], [9.645, 6.14, 3.063], [5.894, 1.244, 5.796], [2.315, 7.733, 9.547], [1.097, 4.563, 2.996], [7.703, 3.4, 5.796], [8.961, 2.095, 7.501], [3.5, 0.009, 6.938], [3.513, 0.917, 1.314], [6.447, 2.806, 0.502], [3.585, 8.003, 4.436], [4.805, 7.896, 9.744], [10.04, 4.088, 4.831], [5.074, 5.825, 2.272], [7.164, 6.396, 4.554], [9.453, 9.473, 8.801], [4.935, 5.046, 9.626], [5.794, 9.612, 4.244], [8.507, 10.045, 1.122], [8.218, 0.533, 5.221], [3.775, 3.599, 2.035], [0.827, 1.848, 8.885], [3.203, 2.276, 9.901], [10.651, 7.16, 8.595], [7.374, 3.946, 8.304], [8.446, 5.784, 6.866], [3.861, 10.448, 9.823], [2.85, 3.535, 4.38], [8.0, 8.498, 5.967], [2.567, 6.547, 1.642], [5.321, 3.634, 6.785], [0.635, 4.618, 6.889], [2.05, 5.988, 4.902], [1.711, 10.002, 5.258], [4.774, 5.667, 4.807], [9.512, 9.539, 3.643], [6.918, 10.67, 7.924], [3.612, 0.987, 4.189], [7.43, 7.905, 8.948], [2.932, 2.57, 6.983], [6.197, 10.517, 0.231], [0.801, 0.447, 2.869], [0.844, 8.182, 3.068], [2.026, 4.66, 9.506], [9.826, 4.174, 9.074], [4.872, 8.642, 1.884], [0.004, 10.699, 10.673], [5.403, 2.109, 8.837], [5.745, 6.365, 7.374], [9.279, 2.977, 0.727], [10.295, 7.525, 5.689], [1.249, 2.249, 0.941], [6.803, 1.017, 2.583], [7.381, 8.07, 2.734], [8.262, 1.072, 9.781], [10.48, 7.948, 0.694], [2.358, 7.857, 6.968], [0.902, 2.101, 5.334], [1.601, 10.163, 8.636], [7.714, 3.938, 2.806], [10.563, 5.004, 0.806], [4.884, 8.776, 6.686], [9.313, 1.966, 3.275], [3.267, 5.364, 7.377], [1.945, 9.42, 0.724]], "Sc": [[1.568, 6.086, 8.167], [9.014, 7.624, 7.532], [10.298, 0.542, 4.622], [8.202, 1.342, 1.059], [2.436, 1.936, 2.651], [5.616, 7.289, 3.511]], "Ti": [[1.07, 4.073, 5.151], [5.971, 6.5, 9.307]], "Zr": [[1.315, 7.983, 5.036], [3.848, 3.709, 8.552], [6.574, 9.785, 2.189], [8.032, 4.071, 10.147], [0.616, 3.576, 10.324], [3.814, 9.948, 5.056], [9.736, 3.971, 2.652]]}}, "structure_relaxed_by_dft": {"cubic_cell_side_angstrom": 10.742, "positions_angstrom": {"Hf": [[4.893, 1.342, 10.645], [1.671, 0.937, 6.876], [5.786, 4.0, 2.07], [7.544, 9.739, 9.638], [3.998, 6.801, 6.244], [3.189, 5.212, 3.187], [6.842, 2.11, 7.498], [6.619, 5.134, 5.994], [8.792, 7.601, 4.178], [4.274, 2.549, 5.384], [9.909, 0.715, 8.608], [3.435, 8.095, 0.599], [1.992, 0.644, 10.538], [0.477, 8.701, 9.722], [0.483, 6.502, 1.873], [10.599, 9.72, 1.916], [7.446, 2.116, 4.175], [9.407, 4.028, 7.001], [3.501, 9.181, 8.306], [6.819, 10.001, 5.988]], "O": [[7.211, 5.766, 10.603], [5.638, 3.235, 3.969], [10.522, 0.19, 6.752], [9.622, 6.11, 3.051], [5.883, 1.238, 5.787], [2.312, 7.722, 9.544], [1.105, 4.584, 2.977], [7.698, 3.389, 5.798], [8.951, 2.094, 7.494], [3.49, 0.016, 6.943], [3.494, 0.91, 1.334], [6.444, 2.797, 0.5], [3.579, 8.002, 4.431], [4.804, 7.881, 9.712], [10.039, 4.086, 4.826], [5.058, 5.836, 2.261], [7.153, 6.392, 4.535], [9.427, 9.444, 8.788], [4.928, 5.03, 9.616], [5.785, 9.594, 4.233], [8.489, 10.034, 1.12], [8.207, 0.525, 5.22], [3.798, 3.588, 2.043], [0.816, 1.85, 8.865], [3.183, 2.249, 9.88], [10.644, 7.152, 8.56], [7.362, 3.933, 8.32], [8.422, 5.764, 6.841], [3.848, 10.396, 9.855], [2.836, 3.536, 4.364], [7.986, 8.472, 5.94], [2.556, 6.569, 1.642], [5.319, 3.621, 6.792], [0.646, 4.613, 6.881], [2.059, 5.979, 4.897], [1.706, 9.996, 5.256], [4.761, 5.66, 4.798], [9.484, 9.525, 3.63], [6.909, 10.637, 7.914], [3.61, 1.004, 4.192], [7.419, 7.87, 8.925], [2.918, 2.583, 6.952], [6.202, 10.525, 0.232], [0.803, 0.435, 2.86], [0.805, 8.153, 3.07], [2.041, 4.649, 9.494], [9.825, 4.193, 9.046], [4.871, 8.64, 1.87], [10.731, 10.689, 10.643], [5.386, 2.084, 8.836], [5.738, 6.351, 7.349], [9.278, 2.937, 0.709], [10.289, 7.504, 5.681], [1.246, 2.252, 0.954], [6.772, 1.034, 2.588], [7.376, 8.055, 2.723], [8.23, 1.057, 9.748], [10.456, 7.932, 0.676], [2.363, 7.85, 6.97], [0.898, 2.081, 5.311], [1.603, 10.153, 8.632], [7.717, 3.921, 2.779], [10.524, 4.984, 0.789], [4.889, 8.776, 6.679], [9.31, 1.959, 3.294], [3.268, 5.357, 7.362], [1.912, 9.412, 0.742]], "Sc": [[1.574, 6.077, 8.156], [8.995, 7.602, 7.508], [10.278, 0.527, 4.624], [8.152, 1.344, 1.03], [2.409, 1.921, 2.672], [5.608, 7.301, 3.499]], "Ti": [[1.086, 4.08, 5.152], [5.964, 6.478, 9.286]], "Zr": [[1.322, 7.974, 5.025], [3.844, 3.694, 8.534], [6.569, 9.778, 2.189], [8.053, 4.089, 10.146], [0.625, 3.558, 10.295], [3.811, 9.951, 5.056], [9.737, 3.945, 2.645]]}}, "run_times": ["melt and quench on the learned potential PET-MAD-S 1.6 (with VASP's single points, to correct its pressure), 6 runs (97 to 102 atoms): 8,510 to 12,440 s each on 4 vCPUs (AMD EPYC).", "r²SCAN+rVV10 relaxation in VASP, 6 runs (97 to 102 atoms): 313 to 1,542 s each on 16 vCPUs (AMD EPYC, Intel Xeon).", "r²SCAN response to a field in VASP, 4 runs (97 to 102 atoms): 958 to 5,210 s each on 16 vCPUs (AMD EPYC, Intel Xeon).", "r²SCAN+rVV10 force constants in VASP, 4 runs (97 to 102 atoms): 626 to 1,253 s each on 16 vCPUs (AMD EPYC, Intel Xeon).", "r²SCAN+rVV10 elastic constants in VASP, 5 runs (97 to 102 atoms): 1,237 to 1,723 s each on 16 vCPUs (AMD EPYC).", "HSE06 levels in VASP, 4 runs (97 to 102 atoms): 177 to 381 s each on 16 vCPUs (AMD EPYC, Intel Xeon).", "r²SCAN optical spectrum in VASP, 4 runs (97 to 102 atoms): 789 to 1,030 s each on 16 vCPUs (AMD EPYC).", "r²SCAN+rVV10 elastic constants in VASP, with no result: 2,462 s on 16 vCPUs (AMD EPYC)."]}